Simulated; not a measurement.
{"formula": "KNdP4O12", "space_group": "C2/c", "property": "band gap under pressure", "method": {"name": "r²SCAN, from cells of slightly less and more volume with the shape and atoms relaxed, at 0 K", "program": "our DFT code", "known_error": "In our tests of r²SCAN on nine mostly stiff crystals without moments, the gap's dE/d ln V was on average 1.0 eV from the measured one and its dE/dP 7 meV per GPa, though a soft crystal's error per GPa can be many times that; none of those tests used our PAW files with 4f in the core."}, "notes": ["With 4f held in the core, the band edges are those of the other electrons, and the real crystal may have a 4f level between them.", "The remaining notes are on the crystal's structure and ground state.", "Nd is calculated as trivalent, with its 4f electrons held in the core, so their moment and levels are left out. Its PAW file is pslibrary's, regenerated with an added f projector that was set by agreement with VASP.", "The gap in r²SCAN is usually too narrow, but the 4f levels that are left out, above all Pr's and Tb's, can really lie inside a wide gap, and make the real one narrower still."], "values": {"gap_slope_with_pressure_meV_per_GPa": 132, "gap_slope_with_log_volume_eV": -4.01, "least_direct_gap_slope_with_log_volume_eV": -4.01, "hydrostatic_bulk_modulus_GPa": 30.3}, "structure": {"cell": {"a": 7.905, "b": 12.461, "c": 10.651, "beta": 110.46}, "sites": [["K", "4e", 0, 0.1839, 0.25], ["Nd", "4e", 0, 0.88, 0.25], ["P", "8f", 0.0417, 0.3291, 0.0008], ["P", "8f", 0.2161, 0.4776, 0.441], ["O", "8f", 0.061, 0.245, 0.5953], ["O", "8f", 0.0702, 0.4272, 0.9151], ["O", "8f", 0.0907, 0.3743, 0.426], ["O", "8f", 0.1544, 0.0151, 0.4185], ["O", "8f", 0.2093, 0.298, 0.1127], ["O", "8f", 0.2185, 0.0243, 0.6733]], "relaxed_in": "r²SCAN", "starting_structure": "a measured one from the Crystallography Open Database"}, "ground_state": {"method": "r²SCAN", "program": "our DFT code", "energy_above_hull_meV_per_atom": 0, "band_gap_eV": 6.27, "magnetic_order_without_4f_moments": "none"}, "notes_on_the_results": {"notes": ["With 2% less and more volume (steps of 0.02 in ln V), and the shape and atoms relaxed, the pressure changes by +0.65 and −0.56 GPa, which is a bulk modulus of 30.3 GPa. Each 1% of volume changes a by 0.34%, b by 0.49% and c by 0.20%, and the angles too.", "The r²SCAN gap changes by +81 meV when squeezed and by −80 meV when stretched, so dE/d ln V is −4.01 eV and dE/dP is 132.4 meV per GPa.", "The gap stays direct, so the least direct gap has nearly the same slope."]}, "run_times": {"this_property": ["Our DFT code, r²SCAN relaxation in a fixed cell, 7 runs (36 atoms, 100 k-points): from 64 s (5 steps) to 2.1 min (7 steps) on 16 vCPUs (Intel Xeon), summing to 11 min.", "Our DFT code, r²SCAN single point with band energies, 3 runs (36 atoms, bands at 50 k-points): from 12 s to 30 s (both of those: 3×3×3 k-mesh) on 16 vCPUs, summing to 68 s.", "Together these used 3.3 vCPU-hours."]}}